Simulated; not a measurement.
{"formula": "C35H33NO4S", "space_group": "P1", "property": "Bader charges", "method": {"name": "r²SCAN+rVV10, with Bader's analysis of the density", "program": "our DFT code", "known_error": "In our tests on over 100 crystals, our DFT code's and VASP's mean charges of an element differed by 0.01 e in the median, and by about 0.3 e at most, in perchlorates, where our DFT code's match a calculation with all the electrons."}, "notes": ["Sites are numbered by element in the order of the structure's list, and are given only where an element's atoms differ by 0.05 e or more.", "A Bader charge is not an oxidation state: in a salt it's usually smaller, and in an alloy it also counts how the atoms share the space.", "Our own script averages the atoms' charges, and gives any maximum of the density on a bond between two like atoms of a non-metal or metalloid to those atoms.", "The remaining notes are on the crystal's structure and ground state.", "In a crystal of molecules, the gap in r²SCAN+rVV10 was typically 35 to 45% narrower than by G₀W₀ in our tests."], "values": {"mean_charges_e": {"C": 0.04, "H": 0.06, "O": -1.29, "N": -1.4, "S": 3.17}, "charges_of_unlike_sites_e": {"C1": 1.02, "C2": -0.05, "C3": -0.05, "C4": -0.03, "C5": 0.05, "C6": -0.04, "C7": -0.03, "C8": 0.35, "C9": 0.38, "C10": -0.02, "C11": 0.01, "C12": -0.04, "C13": -0.02, "C14": -0.01, "C15": -0.05, "C16": -0.03, "C17": -0.04, "C18": -0.22, "C19": -0.03, "C20": -0.03, "C21": -0.04, "C22": -0.04, "C23": -0.05, "C24": -0.03, "C25": 1.02, "C26": -0.04, "C27": -0.05, "C28": -0.02, "C29": -0.04, "C30": -0.07, "C31": -0.04, "C32": -0.05, "C33": -0.03, "C34": -0.06, "C35": -0.04, "H1": 0.05, "H2": 0.03, "H3": 0.04, "H4": 0.01, "H5": 0.01, "H6": 0.05, "H7": 0.04, "H8": 0.07, "H9": 0.05, "H10": 0.09, "H11": 0.04, "H12": 0.05, "H13": 0.08, "H14": 0.05, "H15": 0.08, "H16": 0.06, "H17": 0.07, "H18": 0.03, "H19": 0.09, "H20": 0.07, "H21": 0.08, "H22": 0.06, "H23": 0.07, "H24": 0.1, "H25": 0.08, "H26": 0.03, "H27": 0.05, "H28": 0.06, "H29": 0.04, "H30": 0.04, "H31": 0.07, "H32": 0.05, "H33": 0.04, "O1": -1.21, "O2": -1.39, "O3": -1.18, "O4": -1.39}, "mean_basin_volumes_Å3": {"C": 10.4, "H": 6.4, "O": 18.3, "N": 11.4, "S": 5.5}}, "structure": {"cell": {"a": 8.299, "b": 9.986, "c": 10.176, "alpha": 93.6, "beta": 110.78, "gamma": 114.52}, "sites": [["C", "1a", 0, 0, 0], ["C", "1a", -0.0029, 0.7297, 0.3027], ["C", "1a", -0.0175, 0.5089, 0.727], ["C", "1a", 0.0145, 0.7778, 0.5519], ["C", "1a", 0.0342, 0.9246, 0.772], ["C", "1a", 0.0709, 0.4638, 0.9663], ["C", "1a", 0.1789, 0.5861, 0.7519], ["C", "1a", 0.2223, 0.9161, 0.8528], ["C", "1a", 0.2232, 0.8065, 0.627], ["C", "1a", 0.2242, 0.3817, 0.3281], ["C", "1a", 0.2399, 0.6589, 0.6415], ["C", "1a", 0.2665, 0.5376, 0.9914], ["C", "1a", 0.2887, 0.329, 0.5771], ["C", "1a", 0.2947, 0.3068, 0.4422], ["C", "1a", 0.3195, 0.5983, 0.8849], ["C", "1a", 0.3567, 0.2598, 0.6822], ["C", "1a", 0.3725, 0.2135, 0.4153], ["C", "1a", 0.4342, 0.1678, 0.6526], ["C", "1a", 0.444, 0.1454, 0.5197], ["C", "1a", 0.4346, 0.9124, 0.2337], ["C", "1a", 0.4804, 0.828, 0.33], ["C", "1a", 0.5783, 0.0538, 0.2418], ["C", "1a", 0.6503, 0.4613, 0.211], ["C", "1a", 0.6727, 0.8824, 0.4324], ["C", "1a", 0.7193, 0.7918, 0.5356], ["C", "1a", 0.7374, 0.5057, 0.1161], ["C", "1a", 0.7371, 0.5502, 0.3518], ["C", "1a", 0.7687, 0.1098, 0.3457], ["C", "1a", 0.8169, 0.0232, 0.4388], ["C", "1a", 0.8773, 0.9752, 0.0835], ["C", "1a", 0.9119, 0.8831, 0.8595], ["C", "1a", 0.9105, 0.6406, 0.1626], ["C", "1a", 0.9123, 0.6857, 0.4], ["C", "1a", 0.9291, 0.8286, 0.6178], ["C", "1a", 0.9294, 0.4497, 0.8337], ["H", "1a", 0.0273, 0.416, 0.0482], ["H", "1a", 0.0707, 0.0429, 0.7672], ["H", "1a", 0.1308, 0.8356, 0.3367], ["H", "1a", 0.1309, 0.4242, 0.3479], ["H", "1a", 0.1513, 0.581, 0.5336], ["H", "1a", 0.146, 0.3035, 0.2209], ["H", "1a", 0.1865, 0.8096, 0.8868], ["H", "1a", 0.2291, 0.4006, 0.6008], ["H", "1a", 0.2955, 0.853, 0.5569], ["H", "1a", 0.3174, 1.0096, 0.9487], ["H", "1a", 0.2867, 0.8687, 0.1521], ["H", "1a", 0.3485, 0.4794, 0.3265], ["H", "1a", 0.3509, 0.2785, 0.7863], ["H", "1a", 0.3784, 0.5482, 0.0936], ["H", "1a", 0.3761, 0.194, 0.3106], ["H", "1a", 0.391, 0.6865, 0.6672], ["H", "1a", 0.3693, 0.719, 0.3268], ["H", "1a", 0.4724, 0.6562, 0.9046], ["H", "1a", 0.5099, 0.0772, 0.5], ["H", "1a", 0.5139, 0.3571, 0.1748], ["H", "1a", 0.5429, 0.1204, 0.167], ["H", "1a", 0.6701, 0.5135, 0.4258], ["H", "1a", 0.6719, 0.4345, 0.0078], ["H", "1a", 0.7661, 0.8705, 0.7992], ["H", "1a", 0.7932, 0.037, 0.049], ["H", "1a", 0.7741, 0.8561, 0.0627], ["H", "1a", 0.7768, 0.3918, 0.8131], ["H", "1a", 0.8798, 0.2202, 0.3524], ["H", "1a", 0.8876, 0.7723, 0.8835], ["H", "1a", 0.8703, 0.4955, 0.6237], ["H", "1a", 0.9662, 0.0654, 0.5173], ["H", "1a", 0.9696, 0.022, 0.1993], ["H", "1a", 0.9791, 0.675, 0.0889], ["O", "1a", 0.1591, 0.1117, 0.0421], ["O", "1a", 0.5958, 0.1691, 0.9252], ["O", "1a", 0.5918, 0.6896, 0.5563], ["O", "1a", 0.6407, 0.0308, 0.739], ["N", "1a", 0.3306, 0.9189, 0.7664], ["S", "1a", 0.5191, 0.0755, 0.7821]], "relaxed_in": "r²SCAN+rVV10", "starting_structure": "a measured one from the Crystallography Open Database"}, "ground_state": {"method": "r²SCAN+rVV10", "program": "our DFT code", "energy_above_hull_meV_per_atom": 189, "magnetic_order": "none"}, "notes_on_the_results": {"notes": ["The basins leave out 4% of the cell, where the density is under 0.001 electrons per bohr³."]}, "run_times": {"this_property": ["Our DFT code, r²SCAN+rVV10 single point with Bader charges (74 atoms, 72 k-points): 90 s on 16 vCPUs (AMD EPYC)."]}}